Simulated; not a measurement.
{"formula": "BaY2Te4", "space_group": "Pnma", "property": "orbital make-up of the electronic states", "method": {"name": "r²SCAN+rVV10, with Löwdin's projections of the states", "program": "our DFT code", "known_error": "In our tests on 61 crystals, our DFT code and VASP agreed within 0.05 eV on a centre and 1 point on a share nine times in ten, but another choice of orbitals often changes a share by 10 to 60% of itself, and typically moves a centre by 0.1 eV, or by 0.3 for an early metal's d and 0.7 for a metal's p."}, "notes": ["Our DFT code projects the states on free atoms' orbitals, made orthogonal by Löwdin's method, and our own script averages over energy, so counts and shares are approximate.", "A shell's centre is the mean energy of the middle 80% of its filled states, over all its element's atoms, and its marks are the means around their 10% and 90% points. Its count includes its share of the bonds, so a formally empty shell has one too.", "Energies are from the valence-band top, and states are counted down to −17 eV. A shell may have gaps between its marks, so its centre is a mean and needn't be a level. Weight in a distant band can pull a mark far out, and the centre too.", "The shares of the highest filled and the lowest empty state are means over any states that are degenerate with them. Those within 0.3 eV can differ, since a flatter band nearby can outweigh that state.", "The rest of the states lies in shells that aren't named, such as most elements' outer s, or in no orbital, as between the atoms. Most metals' empty p shells aren't projected on, so their neighbours' counts and shares take in part of that weight.", "The empty d shell of Ba is projected on for the shares, and not for the counts.", "The d shells of Ba and Y are wide enough to take in part of the neighbours' states, so their weight in the filled states can be too high.", "These states are calculated without spin–orbit coupling, which would split Ba 5p and Te 5p.", "The remaining notes are on the crystal's structure and ground state.", "Without spin–orbit coupling, a narrow gap in r²SCAN+rVV10 of a compound of Sb, Te, Hg or Tl can be too wide as well as too narrow.", "With spin–orbit coupling a gap in r²SCAN+rVV10 is usually too narrow, so it needn't be nearer the real one than the gap without."], "caution": "The crystal's structure or ground state is in some doubt; see the notes after the results.", "structure": {"cell": {"a": 13.708, "b": 4.458, "c": 16.193}, "sites": [["Ba", "4c", 0.2385, 0.25, 0.1695], ["Y", "4c", 0.059, 0.25, 0.3906], ["Y", "4c", 0.0815, 0.25, 0.9036], ["Te", "4c", 0.0914, 0.25, 0.5765], ["Te", "4c", 0.2956, 0.25, 0.8387], ["Te", "4c", 0.3723, 0.25, 0.5292], ["Te", "4c", 0.4726, 0.25, 0.284]], "relaxed_in": "r²SCAN+rVV10", "starting_structure": "a measured one from the Crystallography Open Database"}, "values": {"filled_shells": {"Ba 5p": {"electrons_per_atom": 6.0, "centre_eV": -13.31, "lower_mark_eV": -13.5, "upper_mark_eV": -12.8}, "Y 4d": {"electrons_per_atom": 1.8, "centre_eV": null, "lower_mark_eV": null, "upper_mark_eV": -1.1}, "Te 5s": {"electrons_per_atom": 1.7, "centre_eV": -10.37, "lower_mark_eV": -10.8, "upper_mark_eV": -10.0}, "Te 5p": {"electrons_per_atom": 4.8, "centre_eV": -1.98, "lower_mark_eV": -3.3, "upper_mark_eV": -0.8}}, "shares_within_0.3_eV_of_the_valence_band_top_percent": {"Te 5p": 92, "Y 4d": 5, "Ba 5d": 1, "the rest": 2}, "shares_within_0.3_eV_of_the_conduction_band_bottom_percent": {"Y 4d": 60, "Ba 5d": 27, "Te 5p": 5, "the rest": 8}, "shares_of_the_highest_filled_state_percent": {"Te 5p": 94, "Y 4d": 3, "the rest": 2}, "shares_of_the_lowest_empty_state_percent": {"Y 4d": 60, "Ba 5d": 29, "Te 5p": 2, "the rest": 9}}, "ground_state": {"method": "r²SCAN+rVV10", "program": "our DFT code", "energy_above_hull_meV_per_atom": 0, "magnetic_order": "none"}, "notes_on_the_results": {"notes": ["Part of Y 4d lies far down, among the s bands, which pull its lower mark down to −9.0 eV, and can pull its centre too, which comes out at −2.69 eV, so neither is given as a value.", "The highest energy at which Ba 5p holds most of the states is −13.13 eV, and the next band begins 1.90 eV above that.", "The remaining notes are on the crystal's structure and ground state.", "The ground state's band edges weren't searched for again with spin–orbit coupling, so its gap with that may be too wide."]}, "run_times": {"this_property": ["Our DFT code, r²SCAN+rVV10 single point with density of states, 2 runs (28 atoms, 54 k-points, 208-point k-mesh for the density of states): 2.4 to 3.0 min each on 16 vCPUs (AMD EPYC).", "Of these, the runs added for the analysis of the shells (methods run: r²SCAN+rVV10) used 48 vCPU-minutes.", "Of these, the runs added for the analysis of the band edges (methods run: r²SCAN+rVV10) used 38 vCPU-minutes.", "A calculation may also rest on runs that weren't added for it."]}}